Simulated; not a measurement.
{"formula": "AuAlSe2", "space_group": "P2_1/m", "property": "relaxed structure and formation energy", "method": {"name": "r²SCAN+rVV10", "program": "dft", "known_error": "On layered crystals in our tests, it missed measured formation enthalpies by 0.08 eV per atom and volumes by 1.9% on average. Its competing phases and elements may have used any of our builds. Put on one zero, their energies agreed within 0.13 meV per atom in nine of ten, but about one magnetic run in fifty ended in another state."}, "notes": ["A learned potential took the relaxation's first steps, and DFT finished it. No distortion of lower symmetry was looked for, except any that an order of spins or orbitals brings, so the crystal may be unstable against one.", "The values with spin–orbit coupling rest on a further run, with no atom moved. All the others leave it out.", "The hull is built from a list of measured and predicted phases of these elements, in the same method. Most of those were relaxed by a learned potential and then loosely by DFT, which in a few left the potential's cell as it was.", "In our tests the cohesive energies of 22 transition metals missed by 0.4 eV per atom on average, and a compound carries its elements' errors in proportion.", "The states at the Fermi level are averaged over about 0.1 eV.", "A label such as Se1 counts that element's sites, in the structure's order.", "The formation energy is relative to fcc Au, fcc Al and trigonal Se."], "values": {"formation_energy_eV_per_atom": -0.555, "energy_above_hull_meV_per_atom": 90, "cohesive_energy_eV_per_atom": 3.8, "band_gap_eV": 0.0, "states_at_fermi_level_per_eV_per_atom": 0.06, "unenhanced_sommerfeld_coefficient_mJ_per_K2_per_mol_of_atoms": 0.15, "density_g_per_cm3": 6.16, "volume_Å3_per_atom": 25.76, "magnetic_order": "none", "formation_energy_with_spin_orbit_eV_per_atom": -0.554, "band_gap_with_spin_orbit_eV": 0.0, "states_at_fermi_level_with_spin_orbit_per_eV_per_atom": 0.06, "dimensions_of_bonding": 2, "is_polar": false, "nearest_neighbours_Å": {"Al–Se": 2.34, "Au–Se": 2.54}, "neighbours": {"Au": "2 Se at 2.54 Å and 2 Au at 2.63 Å [2 more Se at 3.48 to 3.53 Å]", "Al": "4 Se (1 at 2.34, 2 at 2.44 and 1 at 2.46 Å) [AlSe₄ tetrahedron, angles 99 to 121°]", "Se1": "3 Al (2 at 2.44 and 1 at 2.46 Å)", "Se2": "1 Al at 2.34 Å and 2 Au at 2.54 Å"}, "shortest_distances_of_other_pairs_Å": {"Al–Al": 3.18, "Au–Al": 3.32}, "lowest_mixture_of_other_formulas": [{"formula": "Al2Se3", "space_group": "Pnma", "share_of_atoms": 0.625, "formation_energy_eV_per_atom": -0.996, "structure_is_by_analogy": true}, {"formula": "AuSe", "space_group": "C2/m", "share_of_atoms": 0.25, "formation_energy_eV_per_atom": -0.088, "structure_is_from": "the Materials Project"}, {"formula": "Au", "share_of_atoms": 0.125}], "energy_above_that_mixture_meV_per_atom": 90}, "structure": {"cell": {"a": 7.669, "b": 3.783, "c": 7.954, "beta": 116.75}, "sites": [["Au", "2e", 0.1064, 0.25, 0.1155], ["Al", "2e", 0.5228, 0.25, 0.85], ["Se", "2e", 0.6961, 0.25, 0.1961], ["Se", "2e", 0.6949, 0.25, 0.6704]], "relaxed_in": "r²SCAN+rVV10", "before_relaxation": {"source": "a calculated one from the Alexandria database", "space_group": "P2_1/m", "cell": {"a": 8.246, "b": 3.805, "c": 8.317, "beta": 116.75}, "sites": [["Au", "2e", 0.1089, 0.25, 0.1066], ["Al", "2e", 0.5281, 0.25, 0.8607], ["Se", "2e", 0.6807, 0.25, 0.1936], ["Se", "2e", 0.6949, 0.25, 0.6925]]}}, "notes_on_the_results": {"notes": ["Through its 4 Se, Al shares edges with 2 Al, and corners with 2 Al (Al–Se–Al 101°). That count leaves out Au.", "The strongest bonds, judged by their lengths, form layers, and the shortest contact between those is Se–Se at 3.55 Å.", "Another structure of this formula, one built by analogy with a form of AuAlTe₂, in space group Ibam, lies 89 meV per atom below the crystal. That structure has a formation energy of −0.644 eV per atom and 24.0 Å³ per atom, and is listed with 8 atoms in its primitive cell. On its own mesh of k-points, that structure's gap is 1.7 eV in r²SCAN+rVV10.", "The Al₂Se₃ in the mixture lies 5 meV per atom below a measured form, which is in space group Cc (COD 2310488).", "No lower state came from starting with parallel spins.", "It has no gap, as the valence and conduction bands overlap, by at least 0.38 eV.", "With spin–orbit coupling it has no gap, as the valence and conduction bands overlap by at least 0.33 eV. Without it there is none, as they overlap by at least 0.38 eV. The two overlaps come from different k-points, so a change in them needn't all be the coupling's."]}, "run_times": {"relaxation_and_ground_state": ["The learned potential PET-MAD, first guess at the structure, which DFT may not use (8 atoms): 15 s on 4 vCPUs (AMD EPYC).", "r²SCAN+rVV10 single point, 2 runs (8 atoms): 9 s (48 k-points, spin-polarised) and 9 s (168 k-points, light settings) on 4 vCPUs.", "r²SCAN+rVV10 single point, 2 runs (8 atoms, 168 k-points, spin-polarised, light settings): 6 to 14 s each on 16 vCPUs (Intel Xeon).", "r²SCAN+rVV10 relaxation, 2 runs (8 atoms): 17 s (168 k-points, 9 steps) and 36 s (462 k-points, 7 steps) on 16 vCPUs (Intel Xeon).", "r²SCAN+rVV10 single point with band energies, 3 runs (8 atoms, 210 k-points): from 10 s (bands at 27 k-points) to 14 s (bands at 324 k-points) on 16 vCPUs (Intel Xeon), summing to 35 s.", "r²SCAN+rVV10 single point with density of states (8 atoms, 96 k-points, 768-point k-mesh for the density of states): 13 s on 16 vCPUs (Intel Xeon).", "r²SCAN+rVV10+SOC single point with density of states (8 atoms, 96 k-points, 768-point k-mesh for the density of states): 3.5 min on 16 vCPUs (Intel Xeon).", "r²SCAN+rVV10+SOC single point with band energies (8 atoms, 96 k-points, bands at 15 k-points): 18 s on 16 vCPUs (Intel Xeon).", "Together these used 94 vCPU-minutes."]}}